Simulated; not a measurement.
{"formula": "CsRb2AgF4", "space_group": "Cmcm", "property": "refractive index and optical absorption", "method": {"name": "r²SCAN by independent particles, moved to HSE06's gap, without excitons, local fields, phonons or spin–orbit coupling", "program": "dft", "known_error": "In our tests on 54 crystals with direct gaps over 1.2 eV, it missed the refractive index measured below the gap by 3% on average, while Abbe numbers were about a quarter too high, and absorption near the edge was often only half the measured."}, "notes": ["The onsets rest on HSE06's gap, which is too narrow in such halides, and leave out excitons, which lower a real edge and so take back part of that error. In our tests on five, that gap lay from 1.5 eV under the measured edge of absorption to 0.3 above it.", "The remaining notes are on the crystal's structure and ground state.", "r²SCAN puts Cu's and Ag's filled d levels too high, so such a compound's gap is typically 1 to 2 eV too narrow, and can close."], "caution": "Some of these results are doubtful; see the notes after them.", "values": {"refractive_index_at_long_wavelengths": 1.51, "electronic_permittivity": 2.27, "refractive_index_at_589_nm": 1.52, "refractive_index_at_589_nm_by_polarisation": {"along a": 1.52, "along b": 1.52, "along c": 1.51}, "birefringence_at_long_wavelengths": 0.011, "birefringence_at_589_nm": 0.012, "abbe_number": 63, "onset_of_direct_absorption_at_1_per_μm_eV": 4.92, "onset_above_band_gap_eV": 0.24, "onset_of_direct_absorption_at_10_per_μm_eV": 8.02, "direct_absorption_at_589_nm_per_μm": 0, "efficiency_of_an_ideal_solar_cell_0.5_μm_thick_by_direct_absorption_percent": 0.0}, "structure": {"cell": {"a": 4.001, "b": 13.349, "c": 13.544}, "sites": [["Cs", "4c", 0, 0.1163, 0.25], ["Rb", "8f", 0, 0.3701, 0.0461], ["Ag", "4c", 0, 0.8533, 0.25], ["F", "4a", 0, 0, 0], ["F", "4c", 0, 0.4416, 0.25], ["F", "8f", 0, 0.2629, 0.6258]], "relaxed_in": "r²SCAN", "starting_structure": "a calculated one from the Alexandria database"}, "ground_state": {"method": "r²SCAN", "program": "dft", "energy_above_hull_meV_per_atom": 44, "magnetic_order": "none"}, "notes_on_the_results": {"notes": ["Every transition is moved up by 1.37 eV, which makes the least direct gap 4.68 eV, as in HSE06. That is also its band gap.", "The transition across r²SCAN's least direct gap, at Γ, is weak: its Kane energy 2|p|²/m is 0.19 eV, as a mean over polarisations (0.58 along a, 0.00 along b and 0.00 along c). That is summed over the 2 transitions within about 0.03 eV of the lowest. The first transition at that point whose mean Kane energy is 1 eV or more lies 2.95 eV higher.", "Some polarisation reaches 1 per μm at 4.74 eV, and at 5.42 eV all of them do, a spread of 0.68 eV. By axis, it is first reached at 4.74 eV along a, 5.42 eV along b and 5.29 eV along c.", "Up to 12 eV, the mean ε₂, smoothed by 0.1 eV, has a peak of 1.8 at 9.0 eV.", "Spin–orbit coupling, which is left out, narrows the least direct gap by 0.10 eV, and may move the onsets by as much."]}, "run_times": {"this_property": ["HSE06 single point with band energies (16 atoms, 20 k-points, bands at 4 k-points): 28 s on 16 vCPUs (Intel Xeon).", "r²SCAN single point with independent-particle optics (16 atoms, 48 k-points, 24-point k-mesh for the optics, 142 bands, k·p interpolation between the k-points): 2.2 min on 4 vCPUs (Intel Xeon).", "r²SCAN single point with independent-particle optics (16 atoms, 48 k-points, 1 k-point for the optics, 31 empty bands): 29 s on 4 vCPUs (Intel Xeon).", "Together these used 18 vCPU-minutes."]}}